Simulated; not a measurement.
{"formula": "KAg4Hg3F12", "space_group": "Im-3", "property": "band gap", "method": {"name": "HSE06, without phonons or spin–orbit coupling", "program": "dft", "known_error": "In our tests HSE06 and r²SCAN disagreed on which magnets are half-metals, as on Co₂MnSi and Co₂FeSi, and we have no test of one spin's gap against measurement."}, "notes": ["HSE06 exaggerates a metal's splitting of the spins, and can make a half-metal of one that really has no such gap, or no moments.", "The calculation keeps the crystal's symmetry, so it could miss a gap that needs orbitals or charges to order, or atoms to pair.", "The remaining notes are on the crystal's structure and ground state.", "Without a U, r²SCAN can turn an insulating oxide or halide with moments into a metal.", "r²SCAN can give a metal moments that are too large, or that the real one lacks, and can choose the wrong order."], "caution": "The crystal's structure or ground state is in some doubt; see the notes after the results.", "values": {"band_gap_eV": 0.0, "sizes_of_the_largest_moments_within_atomic_spheres_μB": {"Ag": 0.17}}, "structure": {"cell": {"a": 8.669}, "sites": [["K", "2a", 0, 0, 0], ["Ag", "8c", 0.25, 0.25, 0.25], ["Hg", "6b", 0, 0.5, 0.5], ["F", "24g", 0, 0.1743, 0.3133]], "relaxed_in": "r²SCAN", "starting_structure": "a calculated one from the Alexandria database"}, "ground_state": {"method": "r²SCAN", "program": "dft", "energy_above_hull_meV_per_atom": 68, "band_gap_eV": 0.0, "band_gap_with_spin_orbit_eV": 0.0, "magnetic_order": "ferromagnetic"}, "notes_on_the_results": {"notes": ["It is a half-metal in HSE06: the majority spin has a gap of 1.72 eV, with the Fermi level about 0.4 eV above the gap's lower edge.", "In r²SCAN it is a half-metal too.", "The remaining notes are on the crystal's structure and ground state.", "The Ag ions lie on a symmetry axis and, by a rough count from the net moment, may have their d level partly filled, and no run started from a Jahn–Teller distortion that alternates from ion to ion. So r²SCAN could have missed a gap that needs such a distortion, or an order of the orbitals or charges."]}, "run_times": {"this_property": ["HSE06 single point with band energies (20 atoms, 4×4×4 k-mesh, bands at 1 k-point, spin-polarised): 4.5 min on 16 vCPUs (Intel Xeon).", "PBEsol+U single point (20 atoms, 2×2×2 k-mesh, spin-polarised): 11 s on 4 vCPUs (Intel Xeon).", "HSE06 single point (20 atoms, 4×4×4 k-mesh, spin-polarised): 2.6 min on 16 vCPUs (Intel Xeon).", "Together these used 1.9 vCPU-hours."]}}